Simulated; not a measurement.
{"formula": "VPd6Ga", "space_group": "P4/mmm", "property": "electric field gradients and quadrupole couplings", "method": {"name": "r²SCAN", "program": "our DFT code", "known_error": "In our tests on 74 crystals, none a known magnet or with a U, 83 quadrupole couplings lay typically 10% from the measured ones, but small ones can be far off, and in four salts with nearly degenerate d orbitals Fe's Mössbauer splittings were mostly 1.6 to 3 times too large."}, "notes": ["The gradients are for atoms at rest. Vzz is the tensor's principal value of largest size. A coupling is the size of eQVzz/h, for the isotope's tabulated quadrupole moment Q (Stone, IAEA, INDC(NDS)-0833, 2021). A site's number counts its element's sites in the structure's order.", "The gradients are those of the magnetic state, whose order, uneven filling of the orbitals or slight distortion can give a site a gradient or an asymmetry that the structure's symmetry forbids. Where it makes a site's atoms differ, the largest is given. An NQR line leaves out the hyperfine field of that order, which would split it.", "The remaining notes are on the crystal's structure and ground state.", "r²SCAN can give a metal moments that are too large, or that the real one lacks, and can choose the wrong order."], "caution": "Some of these results are doubtful; see the notes after them.", "values": {"sites": {"V": {"Vzz_1e21_V_per_m2": -1.99, "asymmetry": 0.0, "isotope": "51V", "quadrupole_coupling_size_MHz": 2.5, "highest_NQR_line_MHz": 0.535}, "Pd1": {"Vzz_1e21_V_per_m2": -8.26, "asymmetry": 0.0, "isotope": "105Pd", "quadrupole_coupling_size_MHz": 132, "highest_NQR_line_MHz": 39.6}, "Pd2": {"Vzz_1e21_V_per_m2": -6.22, "asymmetry": 0.0, "isotope": "105Pd", "quadrupole_coupling_size_MHz": 99.3, "highest_NQR_line_MHz": 29.8}, "Pd3": {"Vzz_1e21_V_per_m2": -6.82, "asymmetry": 0.02, "isotope": "105Pd", "quadrupole_coupling_size_MHz": 109, "highest_NQR_line_MHz": 32.6}, "Ga": {"Vzz_1e21_V_per_m2": 0.53, "asymmetry": 0.0, "Vzz_axis": "along c", "isotope": "69Ga", "quadrupole_coupling_size_MHz": 2.18, "highest_NQR_line_MHz": 1.09}}}, "structure": {"cell": {"a": 3.878, "c": 7.761}, "sites": [["V", "1a", 0, 0, 0], ["Pd", "1c", 0.5, 0.5, 0], ["Pd", "1d", 0.5, 0.5, 0.5], ["Pd", "4i", 0, 0.5, 0.2474], ["Ga", "1b", 0, 0, 0.5]], "relaxed_in": "r²SCAN", "starting_structure": "a calculated one from the Alexandria database"}, "ground_state": {"method": "r²SCAN", "program": "our DFT code", "energy_above_hull_meV_per_atom": 1, "magnetic_order": "antiferromagnetic"}, "notes_on_the_results": {"notes": ["By Löwdin's projections, Ga's p orbital along the axis of Vzz holds 0.71 electrons, and the two across it 0.68 each on average. These counts move charge from anions to cations, so they compare only between sites with like neighbours, and to about 0.03 electron. In our tests an imbalance of under 0.2 electron followed the gradient poorly.", "The gradient at Pd1, Pd2 and Pd3 is what is left of large parts that cancel. In our repeats of gradients over 0.3 × 10²¹ V/m² that passed our other checks, our DFT code's and VASP's sizes differed by over a quarter at 3 of 36 sites of Pd and 12 of 55 of Pt.", "At V, Pd1, Pd2 and Pd3, a coarser mesh of k-points may change the gradient by up to a quarter, or by 0.04 × 10²¹ V/m² where it is small."]}, "run_times": {"this_property": ["Our DFT code, r²SCAN single point with electric field gradients, 2 runs (16 atoms, spin-polarised): 23 s (392 k-points) and 49 s (800 k-points) on 16 vCPUs (AMD EPYC).", "Our DFT code, r²SCAN single point (16 atoms, 392 k-points, spin-polarised): 31 s on 16 vCPUs (AMD EPYC).", "Together these used 27 vCPU-minutes."]}}